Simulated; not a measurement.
{"formula": "Hf2Au6In", "space_group": "C2/m", "property": "Bader charges", "method": {"name": "r²SCAN, with Bader's analysis of the density", "program": "our DFT code", "known_error": "In our tests on over 100 crystals, our DFT code's and VASP's mean charges of an element differed by 0.01 e in the median, and by about 0.3 e at most, in perchlorates, where our DFT code's match a calculation with all the electrons."}, "notes": ["Sites are numbered by element in the order of the structure's list, and are given only where an element's atoms differ by 0.05 e or more.", "A Bader charge is not an oxidation state: in a salt it's usually smaller, and in an alloy it also counts how the atoms share the space.", "Our own script averages the atoms' charges, and gives any maximum of the density on a bond between two like atoms of a non-metal or metalloid to those atoms.", "Electrons between the atoms, as in an electride, count as an atom's unless the density has a maximum there.", "The values leave out spin–orbit coupling."], "structure": {"cell": {"a": 5.011, "b": 15.344, "c": 5.007, "beta": 119.79}, "sites": [["Hf", "4g", 0, 0.1636, 0], ["Au", "4i", 0.3317, 0, 0.1696], ["Au", "8j", 0.1634, 0.3318, 0.3301], ["In", "2c", 0, 0, 0.5]], "relaxed_in": "r²SCAN", "starting_structure": "a calculated one from the Alexandria database"}, "values": {"mean_charges_e": {"Hf": 1.89, "Au": -0.77, "In": 0.83}, "charges_of_unlike_sites_e": {"Au1": -0.62, "Au2": -0.85}, "mean_basin_volumes_Å3": {"Hf": 13.1, "Au": 20.9, "In": 15.7}}, "ground_state": {"method": "r²SCAN", "program": "our DFT code", "energy_above_hull_meV_per_atom": 27, "magnetic_order": "none"}, "run_times": {"this_property": ["Our DFT code, r²SCAN single point with Bader charges (9 atoms, 600 k-points): 22 s on 16 vCPUs (AMD EPYC)."]}}